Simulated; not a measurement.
{"formula": "CuPO4", "space_group": "Cc", "property": "spin–orbit splittings at the band edges", "method": {"name": "r²SCAN with spin–orbit coupling", "program": "dft", "known_error": "In our tests on 11 semiconductors with no atom heavier than tellurium, r²SCAN's split-off energies were typically 5% under the measured ones (in Carrier and Wei, arXiv:cond-mat/0403409), while its gaps are usually too narrow, and its spin splittings have had only one test against measurement (Sakano et al., arXiv:1205.3005)."}, "notes": ["The bands, and so the gap, were made self-consistent with spin–orbit coupling, with no atom moved.", "Coordinates of k are in the reciprocal axes of the conventional cell.", "The remaining notes are on the crystal's structure and ground state.", "In our tests on oxides and fluorides of Cu or Ag that is beyond divalent, the gap in r²SCAN+rVV10 was typically 45 to 65% narrower than HSE06's, which may itself be too wide."], "caution": "Some of these results are doubtful; see the notes after them.", "values": {"r²SCAN_gap_without_the_coupling_eV": 0.79, "r²SCAN_gap_with_the_coupling_eV": 0.79, "valence_top_at": "near k = (0, 1, 0.08)", "conduction_bottom_at": "zone-boundary point k = (0.5, 0.5, −0.5)", "valence_spin_splitting_meV": 11, "valence_spin_splitting_coefficient_α_eV_Å": 0.07, "conduction_spin_splitting_meV": 0, "conduction_spin_splitting_coefficient_α_eV_Å": "under 0.05"}, "structure": {"cell": {"a": 5.18, "b": 9.601, "c": 5.778, "beta": 107.84}, "sites": [["Cu", "4a", 0, 0.1374, 0], ["P", "4a", 0.0962, 0.3699, 0.6467], ["O", "4a", 0.137, 0.2846, 0.8767], ["O", "4a", 0.1623, 0.2862, 0.4383], ["O", "4a", 0.3321, 0.0484, 0.0709], ["O", "4a", 0.3451, 0.4715, 0.6908]], "relaxed_in": "r²SCAN+rVV10", "starting_structure": "a calculated one from the Alexandria database"}, "ground_state": {"method": "r²SCAN+rVV10", "program": "dft", "energy_above_hull_meV_per_atom": 120, "magnetic_order": "none"}, "notes_on_the_results": {"notes": ["r²SCAN's gap with the coupling, 0.79 eV, is well under HSE06's with spin–orbit coupling, 2.14, which can make the spin splittings many times too large.", "Without the coupling, neither edge is a threefold level that lies clear of the other bands, so no split-off energy is given.", "Spins at the valence edge: the band's two branches lie 11 meV apart. The edge lies 0.095 Å⁻¹ from the zone-boundary point k = (0, 1, 0), where time reversal makes them meet, and 1.6 meV higher than the band there. Near that point they part by 2αk, with a linear coefficient α of 0.07 eV Å along [1 0 −3] and next to nothing across it. The spins keep mostly to one axis, along [0 1 0]. Their component along it makes up 96% of their squared length, with each direction of k weighted by its splitting squared. Rashba's pattern makes up 50% of the spins' squared length, with the same weights.", "Spins at the conduction edge: the band's two branches lie within 1 meV of each other. Near the zone-boundary point k = (0.5, 0.5, −0.5) they have no splitting that is linear in k, or one with a coefficient under 0.05 eV Å. The fit gives about 0.023, which is too small to be resolved here.", "The remaining notes are on the crystal's structure and ground state.", "The crystal's strongest bonds, judged by their lengths, formed layers before its relaxation, and now form a three-dimensional network.", "Another structure of this formula, one built by analogy with a form of AuPO₄, in space group C2/c, lies 38 meV per atom below the crystal."]}, "run_times": {"this_property": ["r²SCAN single point, 2 runs (12 atoms): 14 s (80 k-points) and 36 s (294 k-points) on 4 vCPUs (Intel Xeon).", "r²SCAN single point with band energies (12 atoms, 180 k-points, bands at 259 k-points): 12 s on 16 vCPUs (AMD EPYC).", "r²SCAN single point with band energies (12 atoms, 180 k-points, bands at 24 k-points): 25 s on 4 vCPUs (Intel Xeon).", "r²SCAN+SOC single point with band energies (12 atoms, 108 k-points, with a search for the band edges over many further k-points): 23 s on 16 vCPUs (AMD EPYC).", "Together these used 14 vCPU-minutes."]}}